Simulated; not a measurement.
{"formula": "DyAgPb", "space_group": "P6_3mc", "property": "surface energy and work function", "of": {"face": "(1 0 -1 0)", "termination": "AgPb, with 2 Dy at 1.38 Å beneath it as cut"}, "method": {"name": "r²SCAN on a slab", "program": "our DFT code", "known_error": "In our r²SCAN tests, work functions were 0.2 eV too low on average and up to 0.7 (37 faces of 16 crystals), and five elements' mean surface energies within 21% of measurement; compounds' are untested."}, "notes": ["The surface stress is rough: in our test on one face of a metal, it went from 0.8 to 1.9 N/m with the mesh and the thickness.", "The slab is bare and stoichiometric. A learned potential (PET-OMat) chose its cut and starting positions, from which r²SCAN relaxed it. A reconstruction may have been missed, and no other thickness was tried.", "The values leave out spin–orbit coupling.", "The remaining notes are on the crystal's structure and ground state.", "Dy is calculated as trivalent, with its 4f electrons held in the core, so their moment and levels are left out. Its PAW file is pslibrary's, regenerated with an added f projector that was set by agreement with VASP.", "The ground state's values with spin–orbit coupling are our DFT code's without it, plus the changes that VASP finds in r²SCAN, since our DFT code can't add it with our PAW files that hold 4f electrons in the core."], "caution": "The crystal's structure or ground state is in some doubt; see the notes after the results.", "structure": {"cell": {"a": 4.764, "c": 7.505}, "sites": [["Dy", "2a", 0, 0, 0], ["Ag", "2b", "1/3", "2/3", 0.1803], ["Pb", "2b", "1/3", "2/3", 0.7806]], "relaxed_in": "r²SCAN", "starting_structure": "a calculated one from the Materials Project", "slab": {"atoms": 24, "thickness_A": 16.5, "surface_cell": {"a": 4.76, "b": 7.5, "gamma": 90.0}}}, "values": {"surface_energy_J_per_m2": 1.21, "work_function_eV": 4.4, "tensile_surface_stress_averaged_over_directions_N_per_m": 1.4, "outer_atoms_move_out_from_slab_middle_A": {"Ag": -0.02, "Pb": 0.15}}, "ground_state": {"method": "r²SCAN", "program": "our DFT code", "energy_above_hull_meV_per_atom": 0, "magnetic_order_without_4f_moments": "none"}, "notes_on_the_results": {"notes": ["The cut breaks 11.2 Ag–Pb (2.85 Å), 11.2 Dy–Ag (3.07 to 3.65 Å) and 11.2 Dy–Pb (3.21 to 3.46 Å) bonds per nm², for the two new faces together.", "Another cut of this face gives 1.26 J/m².", "The remaining notes are on the crystal's structure and ground state.", "Learned potentials relaxed some other structures of this formula and put them higher, and DFT didn't calculate them, so one may still be lower."]}, "run_times": {"this_property": ["The learned potential PET-OMat, first guess at the structure, which DFT may not use (6 atoms): 7 s on 4 vCPUs (AMD EPYC).", "The learned potential PET-OMat, screening and relaxations of candidate slabs, 3 runs (at most 112 atoms): from 22 s (1 face) to 2.3 min (12 faces) on 16 vCPUs (AMD EPYC), summing to 3.1 min.", "Our DFT code, r²SCAN relaxation in a fixed cell, 6 runs (cell with vacuum): from 24 s (12 atoms, 64 k-points, 6 steps) to 8.1 min (60 atoms, 16 k-points, 6 steps) on 16 vCPUs, summing to 12 min.", "Our DFT code, r²SCAN single point, 7 runs: from 62 s (12 atoms, 756 k-points) to 6.9 min (60 atoms, 30 k-points, cell with vacuum) on 16 vCPUs (Intel Xeon), summing to 19 min.", "Our DFT code, r²SCAN single point, 4 runs: from 41 s (6 atoms, 1,296 k-points) to 3.1 min (6 atoms, 1,536 k-points) on 4 vCPUs (Intel Xeon), summing to 9.3 min.", "Together these used 9.8 vCPU-hours.", "These runs were for 6 cuts of its faces together."]}}